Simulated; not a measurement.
{"formula": "TaV2W2", "space_group": "R-3m", "property": "optical response and colour of a metal", "method": {"name": "r²SCAN", "program": "dft", "known_error": "In our tests on 21 metals, its reflectance near 633 nm missed the measured one by 4 percentage points in the median, but by 19 to 28 in copper, TiN and AuAl₂, and in an earlier test by 38 in VN."}, "notes": ["The spectrum is that of independent particles, without local fields or spin–orbit coupling. The free electrons' damping isn't calculated, but taken as 0.1 eV. The transitions between bands are smeared by 0.1 eV, and their lifetimes, which would smooth peaks and dips, are left out.", "A reflectance is a flat surface's at normal incidence, and the colour is that of its mirror reflection in daylight. They and ε are means over polarisations. The film is free-standing and has that mean ε, and the sunlight is AM1.5G. The sphere is far smaller than the wavelength, and a value for a range is a mean over photon energy.", "The lowest plasmon is taken as the first energy at which ε₁ rises through zero with an ε₂ under 2, or under 5 if that zero is sharp. The strongest peak of energy loss can lie far higher. Over 8 eV ε₁ often grazes zero, so the plasmon can be many eV wide, and another zero could have counted. Its energy hasn't been tested against measurement."], "values": {"unscreened_plasma_energy_of_free_electrons_eV": 5.47, "least_unscreened_plasma_energy_over_polarisations_eV": 5.37, "polarisation_of_plasmon_and_onset": "none, as they are those of the mean ε", "lowest_plasmon_eV": 10.79, "interband_onset_eV": null, "reflectance_percent": {"450 nm": 54, "550 nm": 58, "633 nm": 59, "650 nm": 59}, "permittivity_at_633_nm": {"ε1": -1.2, "ε2": 26}, "interband_ε2": {"0.5 eV": 105, "0.75 eV": 84, "1 eV": 40, "1.25 eV": 29, "1.5 eV": 29, "2 eV": 26, "3 eV": 18, "5 eV": 21}, "plasmonic_quality_−ε1/ε2_at_633_nm": 0.04, "colour_CIELAB": {"L*": 81, "a*": 0, "b*": 4, "C*": 4}, "sunlight_absorbed_by_an_opaque_piece_percent": 36, "daylight_through_a_10_nm_film_percent": 18, "width_of_hyperbolic_range_eV": 0.0, "absorption_of_a_small_sphere_in_water_um2_per_um3": {"400 to 700 nm": 12, "700 to 1350 nm": 4.2}, "mean_interband_ε2_from_800_to_2500_nm": 53}, "structure": {"cell": {"a": 4.398, "c": 13.694}, "sites": [["Ta", "3a", 0, 0, 0], ["V", "6c", 0, 0, 0.204], ["W", "6c", 0, 0, 0.4038]], "relaxed_in": "r²SCAN", "starting_structure": "a calculated one from the Alexandria database"}, "ground_state": {"method": "r²SCAN", "program": "dft", "energy_above_hull_meV_per_atom": 95, "magnetic_order": "none"}, "notes_on_the_results": {"notes": ["The free electrons' plasma energy is 5.47 eV (5.4 across c and 5.6 along c). The mean ε₁ first rises through zero at 2.85 eV, but with an ε₂ of 18 that is too damped to count as a plasmon. The lowest zero that is sharp, or has little loss, is the plasmon at 10.79 eV.", "Up to 8 eV, the mean ε₂ of the transitions between bands has a local peak of 24 at 4.6 eV. It is already over 1 at 0.3 eV, the lowest energy that is looked at, so no onset is given. A clear window, in which it stays under 1 just above the plasmon, is looked for only where the plasmon lies under 5 eV.", "At 633 nm, depending on the polarisation, it reflects 58% across c and 61% along c, a contrast of 3 points.", "The absorption of a small sphere of it in water has no strong, clear peak between 0.5 and 5 eV, but rises to 25 μm² per μm³ by 5 eV. The sphere's plasmon needs ε₁ near −3.5 and a small ε₂.", "From 2.37 eV to 2.59 eV, ε₁ is negative for one polarisation and positive for another, and that is the widest of several such stretches. But to count as hyperbolic it has to be larger in size than ε₂ in both, and no such range is 0.05 eV wide. Within that stretch it comes nearest at 2.48 eV, where ε is −1.6 + 22i across c and 0.61 + 21i along c."]}, "run_times": {"this_property": ["r²SCAN single point with independent-particle optics (5 atoms, 800 k-points, 84 bands, k·p interpolation between the k-points): 2.2 min on 4 vCPUs (Intel Xeon)."]}}